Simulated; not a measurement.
{"material": "amorphous Zr₅₄Hf₃₈Ba₈ oxynitride with 50% N", "nominal_atomic_percent": {"Ba": 3.15, "Hf": 14.98, "N": 30.28, "O": 30.28, "Zr": 21.29}, "how_its_cells_were_made": "The learned potential PET-MAD-S 1.6 cooled 6 melts of about 99 atoms (starting temperature 4300 to 4500 K) at 95 to 290 K/ps, with its pressure corrected to DFT's, to 45% of their starting temperature, and then to 300 K in a few ps. VASP, in r²SCAN+rVV10 without spin, then relaxed each glass's atoms and volume at 0 K. Springs kept the hot anions from pairing. So fast a quench leaves more disorder than a real glass has, and the composition may really crystallise or unmix.", "cell": "Number 3 of 6. One cell's values scatter about the glass's.", "atoms_in_the_cell": {"Ba": 3, "Hf": 15, "N": 30, "O": 30, "Zr": 21}, "structure": {"method": "A learned potential's quench, last relaxed in r²SCAN+rVV10 by our DFT code.", "cubic_cell_side_angstrom": 11.164, "positions_angstrom": {"Ba": [[6.93, 8.62, 0.73], [1.62, 2.13, 9.74], [7.87, 0.89, 2.13]], "Hf": [[4.22, 9.0, 6.44], [2.54, 10.58, 0.74], [9.36, 9.59, 4.77], [4.18, 5.23, 8.8], [9.33, 3.33, 3.93], [1.57, 7.13, 0.47], [5.4, 3.48, 3.56], [4.7, 2.37, 0.56], [10.76, 4.48, 0.68], [10.46, 9.74, 0.9], [2.27, 4.71, 2.63], [4.82, 5.58, 0.7], [0.63, 1.79, 2.65], [4.05, 0.37, 8.21], [9.44, 4.42, 8.94]], "N": [[1.47, 8.84, 1.43], [7.43, 3.53, 3.04], [5.22, 6.77, 9.82], [6.8, 2.52, 0.09], [0.64, 5.9, 1.9], [8.15, 5.89, 7.67], [3.15, 7.8, 4.73], [2.05, 1.4, 4.2], [3.17, 4.46, 4.58], [8.21, 2.39, 5.56], [8.3, 7.72, 4.1], [2.32, 9.77, 6.89], [2.75, 1.55, 7.02], [11.02, 11.05, 7.91], [8.91, 5.21, 10.76], [4.95, 9.53, 8.29], [6.62, 5.79, 1.53], [6.04, 5.07, 4.75], [2.23, 7.66, 9.64], [10.79, 5.17, 7.54], [8.15, 3.04, 8.19], [9.59, 7.77, 0.93], [4.18, 3.96, 1.91], [10.61, 9.08, 9.89], [5.79, 7.65, 6.19], [3.23, 6.53, 1.55], [7.58, 10.48, 4.25], [5.02, 10.42, 5.26], [5.51, 5.02, 7.37], [2.65, 10.55, 9.77]], "O": [[10.16, 9.34, 2.92], [0.55, 3.63, 3.88], [0.23, 6.06, 10.3], [5.97, 0.99, 7.54], [9.19, 8.57, 6.68], [10.73, 3.38, 10.07], [11.02, 7.15, 4.75], [0.49, 7.72, 7.33], [4.45, 4.09, 10.47], [8.66, 11.04, 6.52], [4.26, 9.29, 0.57], [0.05, 2.23, 6.33], [8.72, 10.45, 0.54], [8.86, 5.02, 5.16], [3.33, 10.37, 2.72], [1.28, 3.35, 1.36], [10.11, 1.43, 3.6], [3.02, 1.34, 0.76], [2.32, 4.4, 8.73], [5.17, 1.49, 2.44], [9.69, 3.06, 1.64], [3.14, 6.44, 7.32], [4.77, 1.44, 9.77], [5.49, 8.14, 2.89], [8.35, 0.44, 9.04], [0.57, 0.29, 1.21], [0.26, 10.02, 5.11], [9.29, 5.36, 2.57], [7.97, 8.28, 9.28], [5.32, 2.01, 4.93]], "Zr": [[6.48, 8.75, 4.48], [9.24, 9.9, 8.39], [7.47, 5.86, 3.48], [1.16, 0.3, 6.36], [7.79, 4.09, 0.98], [4.34, 5.91, 5.65], [6.81, 0.7, 5.68], [4.03, 8.61, 9.86], [7.3, 4.29, 6.49], [9.45, 1.63, 7.14], [6.9, 1.75, 9.3], [4.01, 0.61, 3.97], [9.56, 7.24, 10.25], [9.76, 6.53, 6.4], [1.31, 8.36, 5.58], [1.27, 6.06, 8.42], [1.9, 3.03, 5.48], [6.57, 7.16, 8.09], [10.3, 7.15, 2.77], [3.48, 8.32, 2.72], [1.19, 9.43, 8.78]]}}, "density": {"method": "The volume that VASP's r²SCAN+rVV10 gave after the learned potential's quench.", "known_error": "It was 4% from the measured density (root mean square) in 45 oxide glasses and dense films.", "g_per_cm3": 7.05}, "thermal_conductivity": {"method": "Calculated by the harmonic theory of Allen and Feldman, in r²SCAN+rVV10 without spin, by our plane-wave PAW DFT code. That relaxed the cell's atoms again at its volume, to 0.003 eV/Å, and found its force constants by perturbation theory, at 500 eV and Γ. They were interpolated to 4×4×4 wavevectors, with the long-ranged forces of the Born charges. A mode's diffusivity sums its couplings to the others by the heat flux, and we gave that sum's delta function a Gaussian's standard deviation of 1.1 meV, which is four spacings of the lower half of the modes. The modes have Bose–Einstein statistics, and the structure is frozen at every temperature. Anharmonicity, the long free paths of sound waves, any electrons' heat and a film's interfaces are left out.", "known_error": "It usually reads low, and it failed its check on films. For about 55 bulk oxide glasses at room temperature, it gave a median 0.8 of the measured value, and 0.65 to 1.1 for eight in ten. About a quarter of those were measured as diffusivities, which we multiplied by our own heat capacities. For 19 oxide and nitride films the median was 0.8 too, but that range was 0.5 to 1.6, and it predicted the changes between one laboratory's films no better than assuming none. In–Zn and In–Ga–Zn oxides read 0.45 to 0.75, and no oxide of Hf or Zr could be checked. Other temperatures are nearly unchecked, and the cold values can be much lower still, as Si₃N₄'s was at 100 K.", "at_300_k_w_per_m_k": 0.771, "along_x_y_and_z_at_300_k_w_per_m_k": [0.816, 0.757, 0.741], "by_temperature_w_per_m_k": {"100 K": 0.391, "150 K": 0.532, "200 K": 0.638, "250 K": 0.716, "300 K": 0.771, "400 K": 0.842, "500 K": 0.881, "600 K": 0.904}}, "dielectric_response": {"method": "Perturbation theory in r²SCAN+rVV10 by our DFT code, on a shifted 2×2×2 mesh, with the ions' part from the harmonic modes at Γ. One soft mode can dominate that part in a cell.", "known_error": "These weren't themselves checked against measurements. In 356 oxide cells both constants were a median 2% above those of a method in VASP, whose static constant erred by about 25% against measured oxides. That one was 1.6 to 1.8 times too high for five of nine films with much La or Zr, and only 0.4 to 0.6 of the four highest measured constants, those of Nb₂O₅, SrTa₂O₆, LaLuO₃ and a bismuth borate.", "electronic_dielectric_constant": 5.93, "static_dielectric_constant": 24.8, "mean_born_charges_e": {"Ba": 2.9, "Hf": 4.78, "N": -3.36, "O": -2.74, "Zr": 4.89}}, "notes_on_the_results": {"remarks": ["1 of the 6 melts showed Bragg peaks at first, and ended amorphous only when cooled again, faster."]}, "run_times": ["r²SCAN+rVV10 relaxation, perturbation theory with a field and Allen–Feldman sums in our DFT code (99 atoms): 736 s on 16 vCPUs (AMD EPYC)."]}